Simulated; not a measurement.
{"formula": "Rb2VSe2S", "space_group": "C2/m", "property": "orbital make-up of the electronic states", "method": {"name": "r²SCAN+rVV10, with Löwdin's projections of the states", "program": "our DFT code", "known_error": "In our tests on 61 crystals, our DFT code and VASP agreed within 0.05 eV on a centre and 1 point on a share nine times in ten, but another choice of orbitals often changes a share by 10 to 60% of itself, and typically moves a centre by 0.1 eV, or by 0.3 for an early metal's d and 0.7 for a metal's p."}, "notes": ["Our DFT code projects the states on free atoms' orbitals, made orthogonal by Löwdin's method, and our own script averages over energy, so counts and shares are approximate.", "A shell's centre is the mean energy of the middle 80% of its filled states, over all its element's atoms, and its marks are the means around their 10% and 90% points. Its count includes its share of the bonds, so a formally empty shell has one too.", "Energies are from the valence-band top, and states are counted down to −17 eV. A shell may have gaps between its marks, so its centre is a mean and needn't be a level. Weight in a distant band can pull a mark far out, and the centre too.", "The shares of the highest filled and the lowest empty state are means over any states that are degenerate with them. Those within 0.3 eV can differ, since a flatter band nearby can outweigh that state.", "The rest of the states lies in shells that aren't named, such as most elements' outer s, or in no orbital, as between the atoms. Most metals' empty p shells aren't projected on, so their neighbours' counts and shares take in part of that weight.", "These states are calculated without spin–orbit coupling, which would split Rb 4p and Se 4p."], "caution": "The crystal's structure or ground state is in some doubt; see the notes after the results.", "values": {"filled_shells": {"Rb 4p": {"electrons_per_atom": 6.0, "centre_eV": -11.08, "lower_mark_eV": -11.4, "upper_mark_eV": -10.9}, "V 3d": {"electrons_per_atom": 3.8, "centre_eV": -2.39, "lower_mark_eV": -5.2, "upper_mark_eV": -0.1}, "Se 4p": {"electrons_per_atom": 4.9, "centre_eV": -2.14, "lower_mark_eV": -3.1, "upper_mark_eV": -1.2}, "S 3p": {"electrons_per_atom": 4.7, "centre_eV": -3.35, "lower_mark_eV": -4.3, "upper_mark_eV": -1.7}}, "shares_within_0.3_eV_of_the_valence_band_top_percent": {"V 3d": 81, "Se 4p": 7, "S 3p": 5, "the rest": 7}, "shares_within_0.3_eV_of_the_conduction_band_bottom_percent": {"V 3d": 74, "Se 4p": 22, "the rest": 5}, "shares_of_the_highest_filled_state_percent": {"V 3d": 81, "S 3p": 6, "Se 4p": 6, "the rest": 7}, "shares_of_the_lowest_empty_state_percent": {"V 3d": 74, "Se 4p": 20, "the rest": 6}}, "structure": {"cell": {"a": 13.626, "b": 7.042, "c": 9.842, "beta": 126.2}, "sites": [["Rb", "4i", 0.0835, 0, 0.3522], ["Rb", "4i", 0.2878, 0, 0.1796], ["V", "4i", 0.3971, 0, 0.839], ["Se", "4i", 0.2057, 0, 0.7724], ["Se", "4i", 0.3974, 0, 0.6082], ["S", "4g", 0, 0.2498, 0]], "relaxed_in": "r²SCAN+rVV10", "starting_structure": "a calculated one from the Open Quantum Materials Database"}, "ground_state": {"method": "r²SCAN+rVV10", "program": "our DFT code", "energy_above_hull_meV_per_atom": 5, "magnetic_order": "none"}, "notes_on_the_results": {"notes": ["The highest energy at which Rb 4p holds most of the states is −10.80 eV, and the next band begins 6.20 eV above that.", "The remaining notes are on the crystal's structure and ground state.", "The crystal's relaxation began in space group P-1 with 12 atoms in the primitive cell, and ended within 0.03 Å of the higher symmetry of space group C2/m.", "At its size, the gap in r²SCAN+rVV10 is typically 20 to 40% too narrow, by our tests, and can be under half the real one."]}, "run_times": {"this_property": ["Our DFT code, r²SCAN+rVV10 single point with density of states (12 atoms, 100 k-points, 560-point k-mesh for the density of states): 1.7 min on 16 vCPUs (Intel Xeon)."]}}